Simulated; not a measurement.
{"formula": "KPtPS4", "space_group": "I4/mcm", "property": "effective masses", "method": {"name": "r²SCAN+rVV10 without spin–orbit coupling or phonons, as the bare bands' conductivity masses, averaged over each edge's carriers at 300 K", "program": "The DFT code and BoltzTraP2 26.3.1", "known_error": "In our tests against HSE06 with spin–orbit coupling, r²SCAN's mean masses were 8% off for the electrons of 12 semiconductors and 13% off for the holes of nine, which were mostly too light."}, "notes": ["A carrier's mass is the harmonic mean over directions.", "The distance to the next band is the least at one k-point, among the states within 0.1 eV of the edge.", "Coordinates of k are in the reciprocal axes of the conventional cell.", "The remaining notes are on the crystal's structure and ground state.", "The gap in r²SCAN+rVV10 is typically 20 to 30% too narrow, by our tests."], "values": {"electron_mass_mₑ": 0.68, "electron_masses_by_direction_mₑ": {"in the ab plane": 0.92, "along c": 0.44}, "electron_density_of_states_mass_mₑ": 1.3, "effective_density_of_conduction_states_at_300_K_per_cm3": 3.8e+19, "conduction_bottom_at": "zone-boundary point k = (0.5, 0.5, 0)", "distance_to_the_next_conduction_band_eV": 0.6, "hole_mass_mₑ": 1.9, "hole_masses_by_direction_mₑ": {"in the ab plane": 3.8, "along c": 0.95}, "hole_density_of_states_mass_mₑ": 2.1, "effective_density_of_valence_states_at_300_K_per_cm3": 7.9e+19, "valence_top_at": "zone-boundary point k = (0, 0, 1)", "distance_to_the_next_valence_band_eV": 0.29}, "structure": {"cell": {"a": 7.72, "c": 12.427}, "sites": [["K", "4a", 0, 0, 0.25], ["Pt", "4d", 0, 0.5, 0], ["P", "4b", 0, 0.5, 0.25], ["S", "16l", 0.1414, 0.6414, 0.14]], "relaxed_in": "r²SCAN+rVV10", "starting_structure": "a calculated one, made by putting other elements into a structure from the Materials Project or the Crystallography Open Database and relaxing it with the learned potential PET-OMat"}, "ground_state": {"method": "r²SCAN+rVV10", "program": "dft", "energy_above_hull_meV_per_atom": 29, "magnetic_order": "none"}, "run_times": {"this_property": ["r²SCAN+rVV10 single point with band energies (14 atoms, 3×3×3 k-mesh, bands at 22 k-points): 14 s on 4 vCPUs (Intel Xeon).", "r²SCAN+rVV10 single point with band energies, 5 runs (14 atoms, 3×3×3 k-mesh): from 9 s (bands at 71 k-points) to 40 s (bands at 320 k-points) on 16 vCPUs, summing to 96 s.", "BoltzTraP2, band interpolation and Boltzmann transport (14 atoms, 5 bands, 434 irreducible k-points): 8 s on 4 vCPUs (AMD EPYC).", "Together these used 27 vCPU-minutes."]}}